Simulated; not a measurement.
{"formula": "RbPbVO5", "space_group": "C2/c", "property": "orbital make-up of the electronic states", "method": {"name": "r²SCAN, with Löwdin's projections of the states", "program": "our DFT code", "known_error": "In our tests on 61 crystals, our DFT code and VASP agreed within 0.05 eV on a centre and 1 point on a share nine times in ten, but another choice of orbitals often changes a share by 10 to 60% of itself, and typically moves a centre by 0.1 eV, or by 0.3 for an early metal's d and 0.7 for a metal's p."}, "notes": ["Our DFT code projects the states on free atoms' orbitals, made orthogonal by Löwdin's method, and our own script averages over energy, so counts and shares are approximate.", "A shell's centre is the mean energy of the middle 80% of its filled states, over all its element's atoms, and its marks are the means around their 10% and 90% points. Its count includes its share of the bonds, so a formally empty shell has one too.", "What a shell has below the lowest energy that is counted, as in the 2s bands of N, O and F, is left out, so its count can be short.", "Energies are from the valence-band top, and states are counted down to −12 eV, or −17 for Rb 4p and Pb 6s. A shell may have gaps between its marks, so its centre is a mean and needn't be a level. Weight in a distant band can pull a mark far out, and the centre too.", "The shares of the highest filled and the lowest empty state are means over any states that are degenerate with them. Those within 0.3 eV can differ, since a flatter band nearby can outweigh that state.", "The rest of the states lies in shells that aren't named, such as most elements' outer s, or in no orbital, as between the atoms. Most metals' empty p shells aren't projected on, so their neighbours' counts and shares take in part of that weight.", "These states are calculated without spin–orbit coupling, which would split Pb 6p and Rb 4p.", "The remaining notes are on the crystal's structure and ground state.", "The gap in r²SCAN is typically 20 to 30% too narrow, by our tests."], "values": {"filled_shells": {"Rb 4p": {"electrons_per_atom": 6.0, "centre_eV": -7.78, "lower_mark_eV": -7.8, "upper_mark_eV": -7.2}, "Pb 6s": {"electrons_per_atom": 0.9, "centre_eV": -6.74, "lower_mark_eV": -7.9, "upper_mark_eV": -4.4}, "Pb 6p": {"electrons_per_atom": 0.8, "centre_eV": -3.26, "lower_mark_eV": -4.5, "upper_mark_eV": -1.4}, "V 3d": {"electrons_per_atom": 2.9, "centre_eV": -2.7, "lower_mark_eV": -3.8, "upper_mark_eV": -1.6}, "O 2p": {"electrons_per_atom": 4.9, "centre_eV": -1.64, "lower_mark_eV": -3.9, "upper_mark_eV": -0.3}}, "shares_within_0.3_eV_of_the_valence_band_top_percent": {"O 2p": 97, "the rest": 2}, "shares_within_0.3_eV_of_the_conduction_band_bottom_percent": {"O 2p": 35, "Pb 6s": 32, "V 3d": 24, "the rest": 10}, "shares_of_the_highest_filled_state_percent": {"O 2p": 98, "the rest": 2}, "shares_of_the_lowest_empty_state_percent": {"O 2p": 33, "Pb 6s": 32, "V 3d": 27, "the rest": 8}}, "structure": {"cell": {"a": 7.368, "b": 10.002, "c": 7.58, "beta": 114.72}, "sites": [["Rb", "4e", 0, 0.3434, 0.25], ["Pb", "4a", 0, 0, 0], ["V", "4e", 0, 0.6926, 0.25], ["O", "4e", 0, 0.0772, 0.25], ["O", "8f", 0.0901, 0.2056, 0.6217], ["O", "8f", 0.1857, 0.4098, 0.9031]], "relaxed_in": "r²SCAN", "starting_structure": "a calculated one from the Alexandria database"}, "ground_state": {"method": "r²SCAN", "program": "our DFT code", "energy_above_hull_meV_per_atom": 41, "magnetic_order": "none"}, "notes_on_the_results": {"notes": ["The highest energy at which Rb 4p holds most of the states is −7.68 eV, and the next band begins 0.20 eV above that."]}, "run_times": {"this_property": ["Our DFT code, r²SCAN single point with density of states (16 atoms, 100 k-points, 800-point k-mesh for the density of states): 40 s on 16 vCPUs (Intel Xeon)."]}}